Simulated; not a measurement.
{"material": "amorphous Hf₀.₈Mg₀.₂O₁.₁N₀.₄₇ on GaN", "family": "amorphous insulators on GaN and silicon carbide", "design": {"channel": "GaN", "host": "Hf", "guest": "Mg", "share": 0.2, "nitrogen": 0.3}, "what": "one periodic stack of amorphous Hf₀.₈Mg₀.₂O₁.₁N₀.₄₇ and GaN(0001), with two interfaces", "formula": "Ga120Hf36Mg9H18N144O54", "method": "Quenched from the melt with the learned potential PET-MAD, and partly relaxed in r²SCAN with the channel's inner planes held. The barriers use this stack's line-up, HSE06 edges for the channel, and dielectric-dependent PBE0 edges for the vibrating glass. The channel is two mirrored halves, whose backs are capped with hydrogen and face each other across a gap.", "check_against_measurements": {"summary": "Barriers for holes were compared with 18 photoemission values from three groups, mostly of simple oxides on GaN. A change of insulator within one group's values was 0.63 eV off, against 1.03 eV for predicting no change, but among the metal oxides alone it was hardly better than predicting no change. Barriers for electrons failed the same check (1.6 eV off, no better than no change), and oxynitrides, the interface's own dipole and the other properties are unchecked.", "properties": {"barrier for holes": {"bar": "missed, with an error in a change of 0.63 eV, where 0.5 was allowed and predicting no change gives 1.03", "least_change_taken_as_resolved": "0.65 eV"}}, "failed": {"barrier for electrons": "an error in a change of 1.63 eV, against a bar of 0.50 and 1.60 for predicting no change"}}, "known_limit": "Against 12 measured cases on GaN and SiC, ten of this method's conduction edges were within about 0.8 eV, as often high as low. MgO's was about 3 eV too low, and that of an oxide of Al and Ti 1.5 eV too high. So a change in the barrier for electrons between insulators was no better than predicting none.", "caveats": ["By our own rule, a cell is partly crystallised if its cations' strongest Bragg peak is over half a perfect crystal's. Glassy ones have 0.15 to 0.4 of it, and some lie between.", "The hybrid's gaps of these glasses can miss those of real films by about 2 eV either way. Silica's is 9.9 eV against a measured 8.9 (Afanas'ev and Stesmans, 2000), and MgO's barriers on GaN are 2.3 eV for holes and 0.1 for electrons, against a measured 1.2 and 2.8 (Supardan and colleagues, 2019)."], "against_photoemission": "This very pair wasn't compared. In the check's HfO₂ on GaN, the barrier for holes is 0.31 eV above the median of 2 series of measurements (whose values span 1.3 eV). Nitrogen moves the valence edge, and this design may miss by another amount.", "quench_ps": 13.8, "partly_crystallised": false, "strongest_bragg_peak_of_the_cations": 0.418, "barriers_ev": {"electrons": 1.182, "holes": 0.149}, "r2scan_gap_at_one_k_point_ev": 2.025, "largest_force_left_ev_angstrom": 0.075, "structure_from_learned_potential": {"lattice_angstrom": [[9.567, 5.524, 0.0], [-9.567, 5.524, 0.0], [0.0, 0.0, 46.527]], "sites_fractional": [["Ga", 0.003, 0.5061, 0.6024], ["Ga", 0.1672, 0.8385, 0.6034], ["Ga", 0.0014, 0.0059, 0.6021], ["Ga", 0.1677, 0.3409, 0.6045], ["Ga", 0.3327, 0.6716, 0.6029], ["Ga", 0.334, 0.1723, 0.604], ["Ga", 0.4941, 0.4996, 0.601], ["Ga", 0.6675, 0.8437, 0.5996], ["Ga", 0.5008, 0.0068, 0.6032], ["Ga", 0.6643, 0.3349, 0.6019], ["Ga", 0.8375, 0.6713, 0.6009], ["Ga", 0.8359, 0.1742, 0.603], ["N", 0.1656, 0.6727, 0.5888], ["N", 0.3331, 0.0057, 0.5898], ["N", 0.1695, 0.1743, 0.5897], ["N", 0.3317, 0.5046, 0.5888], ["N", 0.4985, 0.8389, 0.5887], ["N", 0.4989, 0.3359, 0.589], ["N", 0.6658, 0.6703, 0.5901], ["N", 0.8364, 0.0074, 0.5884], ["N", 0.6675, 0.1703, 0.5887], ["N", 0.8331, 0.5019, 0.5893], ["N", 0.0019, 0.8393, 0.589], ["N", 0.0024, 0.3396, 0.5891], ["Ga", 0.1664, 0.6675, 0.5471], ["Ga", 0.3333, 0.0008, 0.5475], ["Ga", 0.1677, 0.1684, 0.5476], ["Ga", 0.3322, 0.5002, 0.547], ["Ga", 0.4988, 0.8339, 0.5468], ["Ga", 0.4994, 0.3328, 0.5468], ["Ga", 0.6665, 0.6669, 0.5469], ["Ga", 0.8346, 0.0017, 0.5466], ["Ga", 0.6668, 0.1666, 0.547], ["Ga", 0.8335, 0.4996, 0.5469], ["Ga", 0.0013, 0.8346, 0.5469], ["Ga", 0.0006, 0.334, 0.5473], ["N", 0.0, 0.5, 0.5335], ["N", 0.1667, 0.8333, 0.5335], ["N", 0.0, 0.0, 0.5335], ["N", 0.1667, 0.3333, 0.5335], ["N", 0.3333, 0.6667, 0.5335], ["N", 0.3333, 0.1667, 0.5335], ["N", 0.5, 0.5, 0.5335], ["N", 0.6667, 0.8333, 0.5335], ["N", 0.5, 0.0, 0.5335], ["N", 0.6667, 0.3333, 0.5335], ["N", 0.8333, 0.6667, 0.5335], ["N", 0.8333, 0.1667, 0.5335], ["Ga", 0.0, 0.5, 0.4914], ["Ga", 0.1667, 0.8333, 0.4914], ["Ga", 0.0, 0.0, 0.4914], ["Ga", 0.1667, 0.3333, 0.4914], ["Ga", 0.3333, 0.6667, 0.4914], ["Ga", 0.3333, 0.1667, 0.4914], ["Ga", 0.5, 0.5, 0.4914], ["Ga", 0.6667, 0.8333, 0.4914], ["Ga", 0.5, 0.0, 0.4914], ["Ga", 0.6667, 0.3333, 0.4914], ["Ga", 0.8333, 0.6667, 0.4914], ["Ga", 0.8333, 0.1667, 0.4914], ["N", 0.1667, 0.6667, 0.4776], ["N", 0.3333, 1.0, 0.4776], ["N", 0.1667, 0.1667, 0.4776], ["N", 0.3333, 0.5, 0.4776], ["N", 0.5, 0.8333, 0.4776], ["N", 0.5, 0.3333, 0.4776], ["N", 0.6667, 0.6667, 0.4776], ["N", 0.8333, 1.0, 0.4776], ["N", 0.6667, 0.1667, 0.4776], ["N", 0.8333, 0.5, 0.4776], ["N", 0.0, 0.8333, 0.4776], ["N", 1.0, 0.3333, 0.4776], ["Ga", 0.1667, 0.6667, 0.4356], ["Ga", 0.3333, 1.0, 0.4356], ["Ga", 0.1667, 0.1667, 0.4356], ["Ga", 0.3333, 0.5, 0.4356], ["Ga", 0.5, 0.8333, 0.4356], ["Ga", 0.5, 0.3333, 0.4356], ["Ga", 0.6667, 0.6667, 0.4356], ["Ga", 0.8333, 1.0, 0.4356], ["Ga", 0.6667, 0.1667, 0.4356], ["Ga", 0.8333, 0.5, 0.4356], ["Ga", 0.0, 0.8333, 0.4356], ["Ga", 1.0, 0.3333, 0.4356], ["N", 0.0, 0.5, 0.4218], ["N", 0.1667, 0.8333, 0.4218], ["N", 0.0, 0.0, 0.4218], ["N", 0.1667, 0.3333, 0.4218], ["N", 0.3333, 0.6667, 0.4218], ["N", 0.3333, 0.1667, 0.4218], ["N", 0.5, 0.5, 0.4218], ["N", 0.6667, 0.8333, 0.4218], ["N", 0.5, 0.0, 0.4218], ["N", 0.6667, 0.3333, 0.4218], ["N", 0.8333, 0.6667, 0.4218], ["N", 0.8333, 0.1667, 0.4218], ["Ga", 0.0, 0.5, 0.3798], ["Ga", 0.1667, 0.8333, 0.3798], ["Ga", 0.0, 0.0, 0.3798], ["Ga", 0.1667, 0.3333, 0.3798], ["Ga", 0.3333, 0.6667, 0.3798], ["Ga", 0.3333, 0.1667, 0.3798], ["Ga", 0.5, 0.5, 0.3798], ["Ga", 0.6667, 0.8333, 0.3798], ["Ga", 0.5, 0.0, 0.3798], ["Ga", 0.6667, 0.3333, 0.3798], ["Ga", 0.8333, 0.6667, 0.3798], ["Ga", 0.8333, 0.1667, 0.3798], ["N", 0.1667, 0.6667, 0.366], ["N", 0.3333, 1.0, 0.366], ["N", 0.1667, 0.1667, 0.366], ["N", 0.3333, 0.5, 0.366], ["N", 0.5, 0.8333, 0.366], ["N", 0.5, 0.3333, 0.366], ["N", 0.6667, 0.6667, 0.366], ["N", 0.8333, 1.0, 0.366], ["N", 0.6667, 0.1667, 0.366], ["N", 0.8333, 0.5, 0.366], ["N", 0.0, 0.8333, 0.366], ["N", 1.0, 0.3333, 0.366], ["H", 0.3333, 1.0, 0.3441], ["H", 0.1667, 0.1667, 0.3441], ["H", 0.3333, 0.5, 0.3441], ["H", 0.5, 0.8333, 0.3441], ["H", 0.6667, 0.6667, 0.3441], ["H", 0.6667, 0.1667, 0.3441], ["H", 0.8333, 0.5, 0.3441], ["H", 0.0, 0.8333, 0.3441], ["H", 1.0, 0.3333, 0.3441], ["Ga", 0.9994, 0.4981, 0.9991], ["Ga", 0.167, 0.8323, 0.0004], ["Ga", 0.996, 0.9963, 0.001], ["Ga", 0.1667, 0.333, 0.0007], ["Ga", 0.3322, 0.6659, 1.0], ["Ga", 0.3316, 0.1659, 0.0008], ["Ga", 0.4972, 0.4986, 0.9994], ["Ga", 0.6654, 0.8302, 0.9996], ["Ga", 0.4978, 0.9982, 0.9997], ["Ga", 0.6685, 0.333, 0.0008], ["Ga", 0.8325, 0.6647, 0.0003], ["Ga", 0.832, 0.1664, 0.9988], ["N", 0.1651, 0.6646, 0.0133], ["N", 0.3328, 1.0, 0.0142], ["N", 0.1639, 0.1636, 0.0138], ["N", 0.3314, 0.4994, 0.0139], ["N", 0.5002, 0.8323, 0.0135], ["N", 0.5001, 0.3333, 0.0132], ["N", 0.6643, 0.6644, 0.0135], ["N", 0.8304, 0.9983, 0.0132], ["N", 0.6661, 0.1648, 0.0138], ["N", 0.8336, 0.4997, 0.0137], ["N", 0.0001, 0.8325, 0.0138], ["N", 0.9988, 0.3311, 0.0136], ["Ga", 0.1663, 0.6661, 0.0556], ["Ga", 0.3335, 1.0, 0.0559], ["Ga", 0.1663, 0.1663, 0.056], ["Ga", 0.3332, 0.5002, 0.0558], ["Ga", 0.5003, 0.8333, 0.0556], ["Ga", 0.5003, 0.3336, 0.0556], ["Ga", 0.6662, 0.6664, 0.0556], ["Ga", 0.8327, 0.0, 0.0556], ["Ga", 0.6668, 0.1662, 0.0557], ["Ga", 0.8337, 0.5001, 0.0557], ["Ga", 0.0003, 0.8332, 0.0559], ["Ga", 0.9997, 0.333, 0.0555], ["N", 0.0, 0.5, 0.0696], ["N", 0.1667, 0.8333, 0.0696], ["N", 0.0, 0.0, 0.0696], ["N", 0.1667, 0.3333, 0.0696], ["N", 0.3333, 0.6667, 0.0696], ["N", 0.3333, 0.1667, 0.0696], ["N", 0.5, 0.5, 0.0696], ["N", 0.6667, 0.8333, 0.0696], ["N", 0.5, 0.0, 0.0696], ["N", 0.6667, 0.3333, 0.0696], ["N", 0.8333, 0.6667, 0.0696], ["N", 0.8333, 0.1667, 0.0696], ["Ga", 0.0, 0.5, 0.1116], ["Ga", 0.1667, 0.8333, 0.1116], ["Ga", 0.0, 0.0, 0.1116], ["Ga", 0.1667, 0.3333, 0.1116], ["Ga", 0.3333, 0.6667, 0.1116], ["Ga", 0.3333, 0.1667, 0.1116], ["Ga", 0.5, 0.5, 0.1116], ["Ga", 0.6667, 0.8333, 0.1116], ["Ga", 0.5, 0.0, 0.1116], ["Ga", 0.6667, 0.3333, 0.1116], ["Ga", 0.8333, 0.6667, 0.1116], ["Ga", 0.8333, 0.1667, 0.1116], ["N", 0.1667, 0.6667, 0.1254], ["N", 0.3333, 1.0, 0.1254], ["N", 0.1667, 0.1667, 0.1254], ["N", 0.3333, 0.5, 0.1254], ["N", 0.5, 0.8333, 0.1254], ["N", 0.5, 0.3333, 0.1254], ["N", 0.6667, 0.6667, 0.1254], ["N", 0.8333, 1.0, 0.1254], ["N", 0.6667, 0.1667, 0.1254], ["N", 0.8333, 0.5, 0.1254], ["N", 0.0, 0.8333, 0.1254], ["N", 1.0, 0.3333, 0.1254], ["Ga", 0.1667, 0.6667, 0.1675], ["Ga", 0.3333, 1.0, 0.1675], ["Ga", 0.1667, 0.1667, 0.1675], ["Ga", 0.3333, 0.5, 0.1675], ["Ga", 0.5, 0.8333, 0.1675], ["Ga", 0.5, 0.3333, 0.1675], ["Ga", 0.6667, 0.6667, 0.1675], ["Ga", 0.8333, 1.0, 0.1675], ["Ga", 0.6667, 0.1667, 0.1675], ["Ga", 0.8333, 0.5, 0.1675], ["Ga", 0.0, 0.8333, 0.1675], ["Ga", 1.0, 0.3333, 0.1675], ["N", 0.0, 0.5, 0.1812], ["N", 0.1667, 0.8333, 0.1812], ["N", 0.0, 0.0, 0.1812], ["N", 0.1667, 0.3333, 0.1812], ["N", 0.3333, 0.6667, 0.1812], ["N", 0.3333, 0.1667, 0.1812], ["N", 0.5, 0.5, 0.1812], ["N", 0.6667, 0.8333, 0.1812], ["N", 0.5, 0.0, 0.1812], ["N", 0.6667, 0.3333, 0.1812], ["N", 0.8333, 0.6667, 0.1812], ["N", 0.8333, 0.1667, 0.1812], ["Ga", 0.0, 0.5, 0.2233], ["Ga", 0.1667, 0.8333, 0.2233], ["Ga", 0.0, 0.0, 0.2233], ["Ga", 0.1667, 0.3333, 0.2233], ["Ga", 0.3333, 0.6667, 0.2233], ["Ga", 0.3333, 0.1667, 0.2233], ["Ga", 0.5, 0.5, 0.2233], ["Ga", 0.6667, 0.8333, 0.2233], ["Ga", 0.5, 0.0, 0.2233], ["Ga", 0.6667, 0.3333, 0.2233], ["Ga", 0.8333, 0.6667, 0.2233], ["Ga", 0.8333, 0.1667, 0.2233], ["N", 0.1667, 0.6667, 0.237], ["N", 0.3333, 1.0, 0.237], ["N", 0.1667, 0.1667, 0.237], ["N", 0.3333, 0.5, 0.237], ["N", 0.5, 0.8333, 0.237], ["N", 0.5, 0.3333, 0.237], ["N", 0.6667, 0.6667, 0.237], ["N", 0.8333, 1.0, 0.237], ["N", 0.6667, 0.1667, 0.237], ["N", 0.8333, 0.5, 0.237], ["N", 0.0, 0.8333, 0.237], ["N", 1.0, 0.3333, 0.237], ["H", 0.3333, 1.0, 0.259], ["H", 0.1667, 0.1667, 0.259], ["H", 0.3333, 0.5, 0.259], ["H", 0.5, 0.8333, 0.259], ["H", 0.6667, 0.6667, 0.259], ["H", 0.6667, 0.1667, 0.259], ["H", 0.8333, 0.5, 0.259], ["H", 0.0, 0.8333, 0.259], ["H", 1.0, 0.3333, 0.259], ["Hf", 0.8363, 0.3405, 0.9354], ["Hf", 0.2043, 0.5198, 0.88], ["O", 0.3673, 0.6321, 0.8541], ["O", 0.5098, 0.3547, 0.6931], ["O", 0.8249, 0.4805, 0.9072], ["N", 0.6775, 0.1813, 0.6901], ["N", 0.0112, 0.5657, 0.7635], ["N", 0.831, 0.5092, 0.6941], ["O", 0.1824, 0.8443, 0.9607], ["N", 0.0133, 0.4971, 0.8602], ["Hf", 0.6493, 0.4865, 0.8902], ["Hf", 0.4946, 0.1695, 0.938], ["N", 0.983, 0.9955, 0.8586], ["O", 0.013, 0.8392, 0.9115], ["O", 0.6414, 0.3882, 0.7532], ["O", 0.93, 0.2286, 0.758], ["O", 0.6404, 0.2929, 0.8603], ["O", 0.345, 0.682, 0.9598], ["O", 0.3463, 0.1866, 0.645], ["Hf", 0.9957, 0.6395, 0.8852], ["O", 0.7875, 0.3354, 0.8058], ["Hf", 0.2691, 0.9625, 0.8109], ["O", 0.0009, 0.3016, 0.9064], ["O", 0.4369, 0.3707, 0.7995], ["O", 0.8355, 0.6781, 0.6413], ["O", 0.6638, 0.0691, 0.7456], ["Hf", 0.4734, 0.6872, 0.7155], ["O", 0.3261, 0.0604, 0.8499], ["O", 0.7124, 0.8138, 0.8383], ["Hf", 0.8266, 0.1849, 0.7203], ["Hf", 0.8351, 0.8074, 0.9337], ["O", 0.4954, 0.5028, 0.6419], ["O", 0.0233, 0.8672, 0.6956], ["N", 0.8448, 0.0383, 0.6968], ["O", 0.9874, 0.9904, 0.9591], ["O", 0.8344, 0.6827, 0.9614], ["Hf", 0.4839, 0.8037, 0.8283], ["N", 0.6208, 0.905, 0.7932], ["Mg", 0.3754, 0.4765, 0.7729], ["Hf", 0.4809, 0.6476, 0.9345], ["N", 0.2002, 0.356, 0.8541], ["O", 0.5042, 0.8456, 0.6884], ["N", 0.5008, 0.0134, 0.6443], ["O", 0.1647, 0.8469, 0.644], ["Hf", 0.9721, 0.7256, 0.7726], ["N", 0.1456, 0.1435, 0.9081], ["N", 0.3092, 0.6747, 0.6424], ["Hf", 0.7567, 0.9682, 0.8655], ["N", 0.5681, 0.9655, 0.8571], ["O", 0.8241, 0.6302, 0.8637], ["N", 0.1721, 0.3532, 0.6458], ["Hf", 0.0135, 0.1756, 0.9386], ["N", 0.3884, 0.7631, 0.7452], ["O", 0.4728, 0.4983, 0.9602], ["Mg", 0.1669, 0.0136, 0.6661], ["O", 0.0867, 0.8089, 0.8584], ["Hf", 0.6715, 0.0124, 0.6657], ["Hf", 0.6616, 0.7403, 0.7826], ["Hf", 0.339, 0.3576, 0.6729], ["O", 0.1691, 0.3118, 0.9609], ["O", 0.1826, 0.6732, 0.9041], ["Hf", 0.8549, 0.861, 0.7148], ["O", 0.6716, 0.3179, 0.9603], ["O", 0.6602, 0.6564, 0.9115], ["O", 0.3291, 0.5001, 0.9106], ["Hf", 0.682, 0.5107, 0.7185], ["Mg", 0.7974, 0.05, 0.7739], ["N", 0.6725, 0.6975, 0.6976], ["Hf", 0.8293, 0.3324, 0.8474], ["Mg", 0.9892, 0.6919, 0.6671], ["N", 0.6469, 0.155, 0.911], ["O", 0.4973, 0.3276, 0.9128], ["O", 0.4924, 0.8237, 0.9151], ["O", 0.9979, 0.5112, 0.6435], ["N", 0.4472, 0.102, 0.7862], ["Hf", 0.3165, 0.8258, 0.9341], ["Hf", 0.9106, 0.8053, 0.8369], ["O", 0.8105, 0.8973, 0.7553], ["Hf", 0.5798, 0.3064, 0.7909], ["Hf", 0.2255, 0.6671, 0.7726], ["Hf", 0.3888, 0.4637, 0.8347], ["O", 0.6748, 0.8493, 0.6405], ["O", 0.9823, 0.3606, 0.6957], ["Hf", 0.0525, 0.1956, 0.8743], ["O", 0.3297, 0.005, 0.6903], ["N", 0.8416, 0.1784, 0.6437], ["Hf", 0.1775, 0.5206, 0.6681], ["O", 0.6552, 0.3237, 0.6422], ["O", 0.6692, 0.8257, 0.9578], ["Mg", 0.1846, 0.8668, 0.7163], ["N", 0.4918, 0.9959, 0.959], ["O", 0.3282, 0.1662, 0.9601], ["N", 0.3283, 0.8136, 0.8055], ["N", 0.337, 0.0051, 0.9082], ["Hf", 0.337, 0.8413, 0.6649], ["O", 0.5433, 0.6063, 0.7496], ["O", 0.5313, 0.476, 0.8582], ["Hf", 0.5067, 0.0917, 0.8756], ["Hf", 0.4958, 0.9519, 0.7685], ["Mg", 0.9962, 0.5387, 0.7195], ["Hf", 0.162, 0.9888, 0.882], ["Hf", 0.6657, 0.6756, 0.6547], ["O", 0.8656, 0.1716, 0.8526], ["Hf", 0.8237, 0.359, 0.6659], ["O", 0.1753, 0.1827, 0.688], ["O", 0.7912, 0.6805, 0.7989], ["O", 0.1737, 0.8401, 0.7565], ["Mg", 0.9793, 0.3879, 0.7816], ["Mg", 0.1617, 0.9953, 0.9427], ["O", 0.4746, 0.6265, 0.8046], ["Hf", 0.0066, 0.1667, 0.665], ["O", 0.8456, 0.6932, 0.7386], ["O", 0.8053, 0.9757, 0.9082], ["N", 0.8327, 0.1611, 0.9572], ["O", 0.1534, 0.6874, 0.6928], ["Hf", 0.6551, 0.0005, 0.9353], ["N", 0.0605, 0.8774, 0.8044], ["O", 0.2028, 0.4796, 0.7814], ["N", 0.3268, 0.5137, 0.6956], ["Hf", 0.5003, 0.177, 0.6715], ["O", 0.0165, 0.0232, 0.6419], ["O", 0.9791, 0.4744, 0.9602], ["Mg", 0.332, 0.3327, 0.9342]]}, "structure_after_r2scan": {"lattice_angstrom": [[9.567, 5.524, 0.0], [-9.567, 5.524, 0.0], [0.0, 0.0, 46.527]], "sites_fractional": [["Ga", 0.0026, 0.5051, 0.6027], ["Ga", 0.167, 0.8376, 0.6037], ["Ga", 0.0014, 0.0049, 0.6023], ["Ga", 0.1675, 0.3399, 0.6048], ["Ga", 0.3317, 0.6706, 0.6033], ["Ga", 0.3339, 0.1711, 0.6042], ["Ga", 0.4941, 0.4985, 0.6012], ["Ga", 0.6676, 0.8425, 0.5999], ["Ga", 0.5012, 0.0061, 0.6038], ["Ga", 0.6645, 0.3339, 0.6023], ["Ga", 0.8376, 0.6708, 0.6014], ["Ga", 0.8361, 0.1732, 0.6036], ["N", 0.1649, 0.6719, 0.5888], ["N", 0.3333, 0.0048, 0.5899], ["N", 0.1694, 0.1733, 0.5898], ["N", 0.332, 0.5039, 0.5889], ["N", 0.4986, 0.838, 0.5888], ["N", 0.4992, 0.3351, 0.589], ["N", 0.666, 0.6694, 0.5899], ["N", 0.8365, 0.0062, 0.5885], ["N", 0.6678, 0.1698, 0.5888], ["N", 0.8328, 0.5015, 0.5894], ["N", 0.0018, 0.8384, 0.5891], ["N", 0.0025, 0.3391, 0.5892], ["Ga", 0.1663, 0.6674, 0.5473], ["Ga", 0.3334, 0.0007, 0.5478], ["Ga", 0.1678, 0.1684, 0.5478], ["Ga", 0.332, 0.5002, 0.5472], ["Ga", 0.4988, 0.8339, 0.5471], ["Ga", 0.4995, 0.3327, 0.5471], ["Ga", 0.6665, 0.6668, 0.5471], ["Ga", 0.8346, 0.0018, 0.5468], ["Ga", 0.6668, 0.1665, 0.5473], ["Ga", 0.8335, 0.4996, 0.5472], ["Ga", 0.0012, 0.8346, 0.5471], ["Ga", 0.0007, 0.334, 0.5475], ["N", 0.0, 0.5, 0.5335], ["N", 0.1667, 0.8333, 0.5335], ["N", 0.0, 0.0, 0.5335], ["N", 0.1667, 0.3333, 0.5335], ["N", 0.3333, 0.6667, 0.5335], ["N", 0.3333, 0.1667, 0.5335], ["N", 0.5, 0.5, 0.5335], ["N", 0.6667, 0.8333, 0.5335], ["N", 0.5, 0.0, 0.5335], ["N", 0.6667, 0.3333, 0.5335], ["N", 0.8333, 0.6667, 0.5335], ["N", 0.8333, 0.1667, 0.5335], ["Ga", 0.0, 0.5, 0.4914], ["Ga", 0.1667, 0.8333, 0.4914], ["Ga", 0.0, 0.0, 0.4914], ["Ga", 0.1667, 0.3333, 0.4914], ["Ga", 0.3333, 0.6667, 0.4914], ["Ga", 0.3333, 0.1667, 0.4914], ["Ga", 0.5, 0.5, 0.4914], ["Ga", 0.6667, 0.8333, 0.4914], ["Ga", 0.5, 0.0, 0.4914], ["Ga", 0.6667, 0.3333, 0.4914], ["Ga", 0.8333, 0.6667, 0.4914], ["Ga", 0.8333, 0.1667, 0.4914], ["N", 0.1667, 0.6667, 0.4776], ["N", 0.3333, 1.0, 0.4776], ["N", 0.1667, 0.1667, 0.4776], ["N", 0.3333, 0.5, 0.4776], ["N", 0.5, 0.8333, 0.4776], ["N", 0.5, 0.3333, 0.4776], ["N", 0.6667, 0.6667, 0.4776], ["N", 0.8333, 1.0, 0.4776], ["N", 0.6667, 0.1667, 0.4776], ["N", 0.8333, 0.5, 0.4776], ["N", 0.0, 0.8333, 0.4776], ["N", 1.0, 0.3333, 0.4776], ["Ga", 0.1667, 0.6667, 0.4356], ["Ga", 0.3333, 1.0, 0.4356], ["Ga", 0.1667, 0.1667, 0.4356], ["Ga", 0.3333, 0.5, 0.4356], ["Ga", 0.5, 0.8333, 0.4356], ["Ga", 0.5, 0.3333, 0.4356], ["Ga", 0.6667, 0.6667, 0.4356], ["Ga", 0.8333, 1.0, 0.4356], ["Ga", 0.6667, 0.1667, 0.4356], ["Ga", 0.8333, 0.5, 0.4356], ["Ga", 0.0, 0.8333, 0.4356], ["Ga", 1.0, 0.3333, 0.4356], ["N", 0.0, 0.5, 0.4218], ["N", 0.1667, 0.8333, 0.4218], ["N", 0.0, 0.0, 0.4218], ["N", 0.1667, 0.3333, 0.4218], ["N", 0.3333, 0.6667, 0.4218], ["N", 0.3333, 0.1667, 0.4218], ["N", 0.5, 0.5, 0.4218], ["N", 0.6667, 0.8333, 0.4218], ["N", 0.5, 0.0, 0.4218], ["N", 0.6667, 0.3333, 0.4218], ["N", 0.8333, 0.6667, 0.4218], ["N", 0.8333, 0.1667, 0.4218], ["Ga", 0.0, 0.5, 0.3798], ["Ga", 0.1667, 0.8333, 0.3798], ["Ga", 0.0, 0.0, 0.3798], ["Ga", 0.1667, 0.3333, 0.3798], ["Ga", 0.3333, 0.6667, 0.3798], ["Ga", 0.3333, 0.1667, 0.3798], ["Ga", 0.5, 0.5, 0.3798], ["Ga", 0.6667, 0.8333, 0.3798], ["Ga", 0.5, 0.0, 0.3798], ["Ga", 0.6667, 0.3333, 0.3798], ["Ga", 0.8333, 0.6667, 0.3798], ["Ga", 0.8333, 0.1667, 0.3798], ["N", 0.1667, 0.6667, 0.366], ["N", 0.3333, 1.0, 0.366], ["N", 0.1667, 0.1667, 0.366], ["N", 0.3333, 0.5, 0.366], ["N", 0.5, 0.8333, 0.366], ["N", 0.5, 0.3333, 0.366], ["N", 0.6667, 0.6667, 0.366], ["N", 0.8333, 1.0, 0.366], ["N", 0.6667, 0.1667, 0.366], ["N", 0.8333, 0.5, 0.366], ["N", 0.0, 0.8333, 0.366], ["N", 1.0, 0.3333, 0.366], ["H", 0.3333, 1.0, 0.3441], ["H", 0.1667, 0.1667, 0.3441], ["H", 0.3333, 0.5, 0.3441], ["H", 0.5, 0.8333, 0.3441], ["H", 0.6667, 0.6667, 0.3441], ["H", 0.6667, 0.1667, 0.3441], ["H", 0.8333, 0.5, 0.3441], ["H", 0.0, 0.8333, 0.3441], ["H", 1.0, 0.3333, 0.3441], ["Ga", 0.0002, 0.4952, 0.9993], ["Ga", 0.1683, 0.8291, 0.0006], ["Ga", 0.9973, 0.9931, 0.0011], ["Ga", 0.1673, 0.3299, 0.0008], ["Ga", 0.3337, 0.6629, 0.0], ["Ga", 0.3325, 0.1627, 0.0011], ["Ga", 0.498, 0.4953, 0.9997], ["Ga", 0.6664, 0.827, 0.9997], ["Ga", 0.4991, 0.9952, 0.9997], ["Ga", 0.6699, 0.33, 0.0007], ["Ga", 0.8334, 0.6619, 0.0006], ["Ga", 0.8331, 0.1633, 0.9989], ["N", 0.1665, 0.6618, 0.0135], ["N", 0.3338, 0.9972, 0.0145], ["N", 0.1648, 0.1608, 0.0141], ["N", 0.3322, 0.4965, 0.014], ["N", 0.5015, 0.8292, 0.0138], ["N", 0.5013, 0.3303, 0.0133], ["N", 0.6652, 0.6615, 0.0137], ["N", 0.8317, 0.995, 0.0134], ["N", 0.6673, 0.1623, 0.014], ["N", 0.8345, 0.4969, 0.0139], ["N", 0.0013, 0.8296, 0.014], ["N", 1.0, 0.3285, 0.0138], ["Ga", 0.1665, 0.6657, 0.0555], ["Ga", 0.3338, 0.9998, 0.0559], ["Ga", 0.1664, 0.166, 0.0559], ["Ga", 0.3332, 0.4999, 0.0557], ["Ga", 0.5004, 0.8331, 0.0555], ["Ga", 0.5005, 0.3334, 0.0555], ["Ga", 0.6663, 0.6662, 0.0556], ["Ga", 0.8327, 0.9997, 0.0555], ["Ga", 0.6668, 0.1659, 0.0556], ["Ga", 0.8337, 0.4997, 0.0557], ["Ga", 0.0004, 0.833, 0.0559], ["Ga", 0.9997, 0.3327, 0.0555], ["N", 0.0, 0.5, 0.0696], ["N", 0.1667, 0.8333, 0.0696], ["N", 0.0, 0.0, 0.0696], ["N", 0.1667, 0.3333, 0.0696], ["N", 0.3333, 0.6667, 0.0696], ["N", 0.3333, 0.1667, 0.0696], ["N", 0.5, 0.5, 0.0696], ["N", 0.6667, 0.8333, 0.0696], ["N", 0.5, 0.0, 0.0696], ["N", 0.6667, 0.3333, 0.0696], ["N", 0.8333, 0.6667, 0.0696], ["N", 0.8333, 0.1667, 0.0696], ["Ga", 0.0, 0.5, 0.1116], ["Ga", 0.1667, 0.8333, 0.1116], ["Ga", 0.0, 0.0, 0.1116], ["Ga", 0.1667, 0.3333, 0.1116], ["Ga", 0.3333, 0.6667, 0.1116], ["Ga", 0.3333, 0.1667, 0.1116], ["Ga", 0.5, 0.5, 0.1116], ["Ga", 0.6667, 0.8333, 0.1116], ["Ga", 0.5, 0.0, 0.1116], ["Ga", 0.6667, 0.3333, 0.1116], ["Ga", 0.8333, 0.6667, 0.1116], ["Ga", 0.8333, 0.1667, 0.1116], ["N", 0.1667, 0.6667, 0.1254], ["N", 0.3333, 1.0, 0.1254], ["N", 0.1667, 0.1667, 0.1254], ["N", 0.3333, 0.5, 0.1254], ["N", 0.5, 0.8333, 0.1254], ["N", 0.5, 0.3333, 0.1254], ["N", 0.6667, 0.6667, 0.1254], ["N", 0.8333, 1.0, 0.1254], ["N", 0.6667, 0.1667, 0.1254], ["N", 0.8333, 0.5, 0.1254], ["N", 0.0, 0.8333, 0.1254], ["N", 1.0, 0.3333, 0.1254], ["Ga", 0.1667, 0.6667, 0.1675], ["Ga", 0.3333, 1.0, 0.1675], ["Ga", 0.1667, 0.1667, 0.1675], ["Ga", 0.3333, 0.5, 0.1675], ["Ga", 0.5, 0.8333, 0.1675], ["Ga", 0.5, 0.3333, 0.1675], ["Ga", 0.6667, 0.6667, 0.1675], ["Ga", 0.8333, 1.0, 0.1675], ["Ga", 0.6667, 0.1667, 0.1675], ["Ga", 0.8333, 0.5, 0.1675], ["Ga", 0.0, 0.8333, 0.1675], ["Ga", 1.0, 0.3333, 0.1675], ["N", 0.0, 0.5, 0.1812], ["N", 0.1667, 0.8333, 0.1812], ["N", 0.0, 0.0, 0.1812], ["N", 0.1667, 0.3333, 0.1812], ["N", 0.3333, 0.6667, 0.1812], ["N", 0.3333, 0.1667, 0.1812], ["N", 0.5, 0.5, 0.1812], ["N", 0.6667, 0.8333, 0.1812], ["N", 0.5, 0.0, 0.1812], ["N", 0.6667, 0.3333, 0.1812], ["N", 0.8333, 0.6667, 0.1812], ["N", 0.8333, 0.1667, 0.1812], ["Ga", 0.0, 0.5, 0.2233], ["Ga", 0.1667, 0.8333, 0.2233], ["Ga", 0.0, 0.0, 0.2233], ["Ga", 0.1667, 0.3333, 0.2233], ["Ga", 0.3333, 0.6667, 0.2233], ["Ga", 0.3333, 0.1667, 0.2233], ["Ga", 0.5, 0.5, 0.2233], ["Ga", 0.6667, 0.8333, 0.2233], ["Ga", 0.5, 0.0, 0.2233], ["Ga", 0.6667, 0.3333, 0.2233], ["Ga", 0.8333, 0.6667, 0.2233], ["Ga", 0.8333, 0.1667, 0.2233], ["N", 0.1667, 0.6667, 0.237], ["N", 0.3333, 1.0, 0.237], ["N", 0.1667, 0.1667, 0.237], ["N", 0.3333, 0.5, 0.237], ["N", 0.5, 0.8333, 0.237], ["N", 0.5, 0.3333, 0.237], ["N", 0.6667, 0.6667, 0.237], ["N", 0.8333, 1.0, 0.237], ["N", 0.6667, 0.1667, 0.237], ["N", 0.8333, 0.5, 0.237], ["N", 0.0, 0.8333, 0.237], ["N", 1.0, 0.3333, 0.237], ["H", 0.3333, 1.0, 0.259], ["H", 0.1667, 0.1667, 0.259], ["H", 0.3333, 0.5, 0.259], ["H", 0.5, 0.8333, 0.259], ["H", 0.6667, 0.6667, 0.259], ["H", 0.6667, 0.1667, 0.259], ["H", 0.8333, 0.5, 0.259], ["H", 0.0, 0.8333, 0.259], ["H", 1.0, 0.3333, 0.259], ["Hf", 0.8415, 0.3355, 0.9354], ["Hf", 0.2105, 0.5165, 0.8798], ["O", 0.3727, 0.626, 0.854], ["O", 0.5082, 0.3527, 0.6934], ["O", 0.8303, 0.4737, 0.9068], ["N", 0.6769, 0.1804, 0.6904], ["N", 0.0101, 0.5618, 0.7642], ["N", 0.8312, 0.5098, 0.6945], ["O", 0.1853, 0.8379, 0.9612], ["N", 0.0172, 0.4914, 0.86], ["Hf", 0.6532, 0.4785, 0.8902], ["Hf", 0.4973, 0.1659, 0.9384], ["N", 0.9835, 0.99, 0.8592], ["O", 0.0169, 0.8327, 0.912], ["O", 0.6405, 0.3808, 0.7535], ["O", 0.93, 0.2271, 0.7583], ["O", 0.6432, 0.2895, 0.8614], ["O", 0.3478, 0.6764, 0.9602], ["O", 0.3455, 0.1851, 0.6449], ["Hf", 0.0, 0.6344, 0.8848], ["O", 0.7872, 0.3277, 0.8067], ["Hf", 0.2722, 0.9552, 0.8125], ["O", 0.0008, 0.2942, 0.9073], ["O", 0.4379, 0.3622, 0.7997], ["O", 0.8353, 0.6791, 0.6416], ["O", 0.6641, 0.0634, 0.7456], ["Hf", 0.4725, 0.6825, 0.7157], ["O", 0.3306, 0.0566, 0.8511], ["O", 0.7116, 0.8083, 0.8396], ["Hf", 0.8271, 0.1842, 0.7209], ["Hf", 0.8383, 0.8001, 0.9337], ["O", 0.4947, 0.5011, 0.6419], ["O", 0.0248, 0.8668, 0.6959], ["N", 0.8449, 0.038, 0.697], ["O", 0.9901, 0.9833, 0.9595], ["O", 0.8362, 0.6769, 0.9618], ["Hf", 0.4917, 0.799, 0.8288], ["N", 0.6253, 0.9001, 0.7932], ["Mg", 0.3765, 0.4701, 0.7731], ["Hf", 0.4843, 0.6409, 0.9345], ["N", 0.2057, 0.3515, 0.8546], ["O", 0.5019, 0.8411, 0.6883], ["N", 0.5006, 0.0117, 0.6448], ["O", 0.1644, 0.8465, 0.644], ["Hf", 0.974, 0.7238, 0.7726], ["N", 0.1479, 0.1385, 0.9087], ["N", 0.3059, 0.6724, 0.6426], ["Hf", 0.761, 0.9632, 0.8664], ["N", 0.5722, 0.9604, 0.8576], ["O", 0.827, 0.6251, 0.8639], ["N", 0.1711, 0.3515, 0.646], ["Hf", 0.0141, 0.1666, 0.9389], ["N", 0.3919, 0.7563, 0.7461], ["O", 0.4727, 0.4922, 0.9607], ["Mg", 0.1681, 0.0131, 0.6662], ["O", 0.0911, 0.8057, 0.8585], ["Hf", 0.6712, 0.0096, 0.6664], ["Hf", 0.6627, 0.7349, 0.7816], ["Hf", 0.3392, 0.3565, 0.6732], ["O", 0.1682, 0.303, 0.9614], ["O", 0.1845, 0.6666, 0.9041], ["Hf", 0.8558, 0.8592, 0.7149], ["O", 0.675, 0.3124, 0.9606], ["O", 0.6627, 0.6477, 0.9121], ["O", 0.3303, 0.4946, 0.9112], ["Hf", 0.68, 0.507, 0.7196], ["Mg", 0.8006, 0.0476, 0.7744], ["N", 0.6732, 0.6976, 0.6975], ["Hf", 0.8313, 0.326, 0.8482], ["Mg", 0.9891, 0.6924, 0.6678], ["N", 0.6495, 0.1501, 0.9116], ["O", 0.5005, 0.324, 0.9136], ["O", 0.4944, 0.817, 0.9155], ["O", 0.9953, 0.509, 0.6434], ["N", 0.4505, 0.0951, 0.7877], ["Hf", 0.3176, 0.8183, 0.9342], ["Hf", 0.9121, 0.801, 0.8374], ["O", 0.8144, 0.8966, 0.755], ["Hf", 0.5814, 0.2995, 0.7916], ["Hf", 0.2266, 0.6636, 0.7733], ["Hf", 0.3933, 0.4583, 0.8347], ["O", 0.6734, 0.8467, 0.6406], ["O", 0.9823, 0.3618, 0.696], ["Hf", 0.0558, 0.1923, 0.8748], ["O", 0.3303, 0.0046, 0.6905], ["N", 0.8412, 0.1752, 0.644], ["Hf", 0.1747, 0.5172, 0.6684], ["O", 0.6557, 0.3234, 0.6424], ["O", 0.6713, 0.8194, 0.9584], ["Mg", 0.1869, 0.8683, 0.7166], ["N", 0.4941, 0.9901, 0.9592], ["O", 0.3305, 0.16, 0.9607], ["N", 0.334, 0.8095, 0.8058], ["N", 0.3388, 0.999, 0.909], ["Hf", 0.3367, 0.8396, 0.6654], ["O", 0.5436, 0.5952, 0.7486], ["O", 0.5325, 0.4682, 0.8589], ["Hf", 0.51, 0.0857, 0.876], ["Hf", 0.4979, 0.9467, 0.7692], ["Mg", 0.9965, 0.5388, 0.72], ["Hf", 0.1654, 0.9846, 0.8824], ["Hf", 0.6643, 0.6737, 0.655], ["O", 0.8692, 0.1673, 0.8536], ["Hf", 0.8231, 0.3593, 0.6666], ["O", 0.1758, 0.1815, 0.6883], ["O", 0.7946, 0.6817, 0.7988], ["O", 0.1756, 0.835, 0.7564], ["Mg", 0.9808, 0.3848, 0.7827], ["Mg", 0.1651, 0.9888, 0.9427], ["O", 0.481, 0.6209, 0.8043], ["Hf", 0.0067, 0.164, 0.6654], ["O", 0.8432, 0.6895, 0.7387], ["O", 0.8093, 0.9686, 0.9093], ["N", 0.8341, 0.1545, 0.9577], ["O", 0.1547, 0.6871, 0.693], ["Hf", 0.6568, 0.9947, 0.9357], ["N", 0.0639, 0.869, 0.8051], ["O", 0.2047, 0.4763, 0.7818], ["N", 0.3253, 0.5113, 0.6954], ["Hf", 0.5006, 0.1762, 0.672], ["O", 0.0162, 0.0213, 0.642], ["O", 0.9806, 0.4694, 0.9607], ["Mg", 0.3321, 0.3263, 0.934]]}, "definitions": "The barrier for holes is the channel's valence edge less the insulator's, and that for electrons is the insulator's conduction edge less the channel's. By our own rule, the glass's valence edge passes over one filled level for every 20 anions, which in oxides usually puts it 0.2 to 0.7 eV under the highest, and with nitrogen can put it further. Its conduction edge passes over up to as many empty levels that are spread over fewer than ten atoms.", "run_times": ["r²SCAN and HSE06 on the channel's crystal (4 atoms): 11 s on 16 vCPUs (Intel Xeon).", "melt, quench and vibrations of the glass with PET-MAD, 6 runs (103 atoms): 2,665 to 5,043 s each on 4 vCPUs (AMD EPYC).", "r²SCAN relaxation of the glass in the DFT code, 6 runs (103 atoms): 160 to 564 s each on 16 vCPUs (AMD EPYC, Intel Xeon).", "levels of the glass in the DFT code, once with HSE06 and twice with dielectric-dependent PBE0, 6 runs (103 atoms): 505 to 885 s each on 16 vCPUs (AMD EPYC, Intel Xeon).", "melt and quench of the insulator on the channel with PET-MAD, 10 runs (291 atoms): 1,194 to 2,089 s each on 16 vCPUs (AMD EPYC).", "r²SCAN relaxation of the stack in the DFT code, 10 runs (381 atoms): 440 to 851 s each on 16 vCPUs (AMD EPYC, Intel Xeon)."]}